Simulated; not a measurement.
{"formula": "V4MoFe", "space_group": "P4/mmm", "property": "Bader charges", "method": {"name": "r²SCAN, with Bader's analysis of the density", "program": "our DFT code", "known_error": "In our tests on over 100 crystals, our DFT code's and VASP's mean charges of an element differed by 0.01 e in the median, and by about 0.3 e at most, in perchlorates, where our DFT code's match a calculation with all the electrons."}, "notes": ["Sites are numbered by element in the order of the structure's list, and are given only where an element's atoms differ by 0.05 e or more.", "A Bader charge is not an oxidation state: in a salt it's usually smaller, and in an alloy it also counts how the atoms share the space.", "Our own script averages the atoms' charges, and gives any maximum of the density on a bond between two like atoms of a non-metal or metalloid to those atoms.", "Electrons between the atoms, as in an electride, count as an atom's unless the density has a maximum there.", "The remaining notes are on the crystal's structure and ground state.", "r²SCAN can give a metal moments that are too large, or that the real one lacks, and can choose the wrong order."], "values": {"mean_charges_e": {"V": 0.41, "Mo": -0.74, "Fe": -0.89}, "charges_of_unlike_sites_e": {"V1": 0.44, "V2": 0.38}, "mean_basin_volumes_Å3": {"V": 11.8, "Mo": 17.6, "Fe": 15.2}}, "structure": {"cell": {"a": 2.993, "c": 8.944}, "sites": [["V", "2g", 0, 0, 0.3401], ["V", "2h", 0.5, 0.5, 0.1717], ["Mo", "1a", 0, 0, 0], ["Fe", "1d", 0.5, 0.5, 0.5]], "relaxed_in": "r²SCAN", "starting_structure": "a calculated one from the Alexandria database"}, "ground_state": {"method": "r²SCAN", "program": "our DFT code", "energy_above_hull_meV_per_atom": 0, "magnetic_order": "antiferromagnetic"}, "run_times": {"this_property": ["Our DFT code, r²SCAN single point with Bader charges (12 atoms, 576 k-points, spin-polarised): 50 s on 16 vCPUs (AMD EPYC)."]}}